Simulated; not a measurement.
{"formula": "NaCaHoH6", "space_group": "P-6", "property": "effective masses", "method": {"name": "r²SCAN without spin–orbit coupling or phonons, as the bare bands' conductivity masses, averaged over each edge's carriers at 300 K", "program": "Our DFT code and BoltzTraP2 26.3.1", "known_error": "We have no test with 4f electrons in the core, and in our tests against HSE06 with spin–orbit coupling, r²SCAN's mean masses were 8% off for the electrons of 12 semiconductors and 13% off for the holes of nine, which were mostly too light."}, "notes": ["A carrier's mass is the harmonic mean over directions.", "The distance to the next band is the least at one k-point, among the states within 0.1 eV of the edge.", "Real 4f levels, which are left out, can lie within the gap, and then take the place of a band edge.", "Coordinates of k are in the reciprocal axes of the conventional cell.", "The remaining notes are on the crystal's structure and ground state.", "Ho is calculated as trivalent, with its 4f electrons held in the core, so their moment and levels are left out. Its PAW file is pslibrary's, regenerated with an added f projector that was set by agreement with VASP.", "The gap in r²SCAN is usually too narrow, but the 4f levels that are left out, above all Pr's and Tb's, can really lie inside a wide gap, and make the real one narrower still."], "caution": "The crystal's structure or ground state is in some doubt; see the notes after the results.", "structure": {"cell": {"a": 5.791, "c": 3.456}, "sites": [["Na", "1a", 0, 0, 0], ["Ca", "1c", "1/3", "2/3", 0], ["Ho", "1f", "2/3", "1/3", 0.5], ["H", "3j", 0.4255, 0.0996, 0], ["H", "3k", 0.0656, 0.6954, 0.5]], "relaxed_in": "r²SCAN", "starting_structure": "a calculated one, made by putting other elements into a structure from the Materials Project or the Crystallography Open Database and relaxing it with the learned potential PET-OMat"}, "values": {"electron_mass_mₑ": 1.0, "electron_masses_by_direction_mₑ": {"in the ab plane": 1.6, "along c": 0.59}, "electron_density_of_states_mass_mₑ": 3.1, "effective_density_of_conduction_states_at_300_K_per_cm3": 1.3e+20, "conduction_bottom_at": "near k = (0.33, 0.33, 0.32)", "distance_to_the_next_conduction_band_eV": 0.59, "hole_mass_mₑ": 1.8, "hole_masses_by_direction_mₑ": {"in the ab plane": 2.0, "along c": 1.4}, "hole_density_of_states_mass_mₑ": 4.5, "effective_density_of_valence_states_at_300_K_per_cm3": 2.4e+20, "valence_top_at": "M", "distance_to_the_next_valence_band_eV": 0.13}, "ground_state": {"method": "r²SCAN", "program": "our DFT code", "energy_above_hull_meV_per_atom": 0, "magnetic_order_without_4f_moments": "none"}, "notes_on_the_results": {"notes": ["The remaining notes are on the crystal's structure and ground state.", "The crystal's relaxation moved far from the starting structure.", "The crystal's relaxation began in space group P3 with 9 atoms in the primitive cell, and ended within 0.03 Å of the higher symmetry of space group P-6."]}, "run_times": {"this_property": ["Our DFT code, r²SCAN single point with band energies, 2 runs (9 atoms, 112 k-points): 6 s (bands at 92 k-points) and 6 s (bands at 1 k-point) on 4 vCPUs (Intel Xeon).", "Our DFT code, r²SCAN single point with band energies, 4 runs (9 atoms, 112 k-points): from 5 s to 9 s (both of those: bands at 320 k-points) on 16 vCPUs (Intel Xeon), summing to 28 s.", "BoltzTraP2, band interpolation and Boltzmann transport (9 atoms, 4 bands, 606 irreducible k-points): 8 s on 4 vCPUs (AMD EPYC).", "Together these used 8.8 vCPU-minutes."]}}